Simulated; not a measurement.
{"formula": "Rb6Au2O", "space_group": "P2_1/c", "property": "electric field gradients and quadrupole couplings", "method": {"name": "r²SCAN", "program": "dft", "known_error": "These runs use the DFT code's usual PAW data, as the ground state did."}, "notes": ["The gradients are for atoms at rest. Vzz is the tensor's principal value of largest size. A coupling is the size of eQVzz/h, for the isotope's tabulated quadrupole moment Q (Stone, IAEA, INDC(NDS)-0833, 2021). A site's number counts its element's sites in the structure's order.", "Spin–orbit coupling is left out, which can move the gradients at and beside Au. In our tests it moved some heavy elements' by next to nothing, and Bi's in Bi₂Se₃ by over half.", "The gradients are those of the magnetic state, whose order, uneven filling of the orbitals or slight distortion can give a site a gradient or an asymmetry that the structure's symmetry forbids. Where it makes a site's atoms differ, the largest is given. An NQR line leaves out the hyperfine field of that order, which would split it."], "caution": "The crystal's structure or ground state is in some doubt; see the notes after the results.", "values": {"sites": {"Rb1": {"Vzz_1e21_V_per_m2": -7.76, "asymmetry": 0.48, "isotope": "87Rb", "quadrupole_coupling_size_MHz": 25.1, "highest_NQR_line_MHz": 13.0}, "Rb2": {"Vzz_1e21_V_per_m2": -8.1, "asymmetry": 0.35, "isotope": "87Rb", "quadrupole_coupling_size_MHz": 26.1, "highest_NQR_line_MHz": 13.3}, "Rb3": {"Vzz_1e21_V_per_m2": -7.3, "asymmetry": 0.1, "isotope": "87Rb", "quadrupole_coupling_size_MHz": 23.6, "highest_NQR_line_MHz": 11.8}, "Au": {"Vzz_1e21_V_per_m2": 4.8, "asymmetry": 0.14, "Vzz_axis": "at 16° to its shortest bond (to Rb)", "isotope": "197Au", "quadrupole_coupling_size_MHz": 63.5, "highest_NQR_line_MHz": 31.9}, "O": {"Vzz_1e21_V_per_m2": 0.72, "asymmetry": 0.35, "isotope": "17O", "quadrupole_coupling_size_MHz": 0.446, "highest_NQR_line_MHz": 0.131}}}, "structure": {"cell": {"a": 7.877, "b": 8.805, "c": 13.446, "beta": 124.36}, "sites": [["Rb", "4e", 0.1353, 0.029, 0.2347], ["Rb", "4e", 0.2014, 0.7219, 0.0517], ["Rb", "4e", 0.3363, 0.1556, 0.0478], ["Au", "4e", 0.2885, 0.0949, 0.7497], ["O", "2a", 0, 0, 0]], "relaxed_in": "r²SCAN", "starting_structure": "a calculated one from the Alexandria database"}, "ground_state": {"method": "r²SCAN", "program": "dft", "energy_above_hull_meV_per_atom": 19, "magnetic_order": "ferromagnetic", "kind_of_order_is_decided_in_this_method": false}, "notes_on_the_results": {"notes": ["Among the atoms of Au, Vzz lies along 2 different directions.", "By Löwdin's projections in the DFT code, Au's d orbitals hold 9.95 electrons, and dxy + dx²−y² − (dxz + dyz)/2 − dz² is 0.00, with z along the axis of Vzz. These counts move charge from anions to cations, so they compare only between sites with like neighbours, and to about 0.03 electron. A positive imbalance makes Vzz more positive, but uneven p orbitals, which aren't counted, often outweigh it.", "The gradient at Au is less sure than the known error says. Those of linear gold(I) were 11 to 38% too small, and those of square-planar gold(III) up to 1.9 mm/s off, most of all where the measured one is near zero.", "At Rb1, Rb2, Rb3 and O, a coarser mesh of k-points may change the gradient by up to a quarter, or by 0.04 × 10²¹ V/m² where it is small.", "The remaining notes are on the crystal's structure and ground state.", "The magnetic order is undecided, since no order with opposed spins was tried. DFT often gives a metal weak moments that the real one lacks, so this one's may not be real."]}, "run_times": {"this_property": ["r²SCAN single point with electric field gradients (18 atoms, 252 k-points, spin-polarised): 2.4 min on 16 vCPUs (Intel Xeon).", "r²SCAN single point with electric field gradients on a coarser k-mesh as a check (18 atoms, 120 k-points, spin-polarised): 88 s on 16 vCPUs (Intel Xeon).", "r²SCAN single point (18 atoms, 120 k-points, spin-polarised): 4.7 min on 16 vCPUs (Intel Xeon).", "Together these used 2.3 vCPU-hours."]}}